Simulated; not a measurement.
{"step": "Ti(NH3)F3* → Ti(NH2)F3* + H*", "face": "TiN(100)", "about": "Part of a network of reactions for the thermal atomic layer deposition of TiN on itself. The slab was cut from the crystal at rev-vdW-DF2's lattice (a = 4.230 Å), and is 6.4 Å thick, with its lowest 50% of atoms held and N and Ti outermost. In rev-vdW-DF2 it had the lowest surface energy of 6 endings with the film's own formula, of 6 low-index faces that aren't polar, each in its smallest cell. In rev-vdW-DF2's tests of this slab with Cl, CO and an adatom, a finer k-mesh than the energies' moved an energy of adsorption by up to 0.03 eV (1.4%), a wider cell (where the site was the same) by 0.010 eV (0.5%), and more held layers by 0.12 eV (6.2%), where the percentages are of those energies' mean size. Its low work function can bring the program's warning of density in the vacuum, but 7.5 Å more vacuum moved the energies of NH₃, NH₂ and Br by under 0.001 eV (0.1% of their binding). Vibrations are taken on a rigid slab, so by the reduced mass the stretch of a bond to one of its N, other than H's, can be a quarter or more too low.", "method": "Plane-wave PAW DFT in our DFT code. rev-vdW-DF2 made the structures and vibrations, from starts that learned potentials proposed, and r²SCAN+rVV10, optB88-vdW and RPBE are single points on those structures. optB88-vdW is close kin to rev-vdW-DF2, so their agreement shows little, and RPBE has no dispersion, so it binds large fragments too weakly. A star marks what is adsorbed. Each fragment is alone in its cell on a clean face, where a film that grows is crowded and rough. Energies are electronic, with no zero-point energy unless they say so. The slab is Ti48N48, with its lowest 48 atoms held, in a cell of 1.07 nm² by 25 Å, with a dipole correction. Its k-mesh is 2×2 shifted for structures and 3×3 for energies, which are extrapolated from a Gaussian smearing of 0.2 eV. Each energy had a search for lower electronic states. rev-vdW-DF2's also tested for a magnet, and the other methods have spin only where it found one. Wavenumbers are with the slab held still, so by the reduced mass the stretch of a bond to one of its atoms is too low, by up to about half where that atom is much the lighter. Reactants and products are each at their lowest found, and apart, from runs that aren't among those timed here. Atoms count as bonded within 1.22 times the sum of their covalent radii plus 0.1 Å, and hollows of different stacking aren't told apart.", "search": "The learned potential PET-MAD began 18 scans and 40 guesses with the bonds half made, and refined the lowest, which it also tried at 24 other places. Another learned potential climbed from 32 copies of the lowest tops. DFT tried 3 of the lowest paths, and a lower one may exist. Moves between sites and conformers are taken to be faster than the step. One calculator jumped between all these structures, which is the likely cause of any warning on its trajectory's energy.", "known_errors": ["Against 15 barriers of small molecules on Ru, Rh, Ir and NiAl, derived from measurements (three are those of functionals that match molecular beams, one of them RPBE), the mean absolute error was 0.41 eV (46% of the mean size) in rev-vdW-DF2, 0.50 (55%) in r²SCAN+rVV10, 0.35 (39%) in optB88-vdW and 0.16 (18%) in RPBE. On average rev-vdW-DF2 put the 7 from the gas 0.56 eV (77%) too low, the 5 splittings on the surface 0.29 eV (31%) too low and the 3 recombinations 0.28 eV (22%) too high. In rev-vdW-DF2, 29 differences between them of over 0.2 eV (0.87 on average) were 58% off, and 86% had the right sign. So rev-vdW-DF2 missed our pass mark (0.2 eV and 25%, with differences under 50% off and 85% right in sign). RPBE met it. Trends between faces are barely tested. No measured case had a halogen, a precursor or a large ligand, or was on Mo or a silicide.", "In all 26 whole reactions that were checked against tabulated enthalpies (of metal halides, carbonyls and RuO₄), all four methods put the way from the gaseous precursor to the film too far uphill, by a mean 1.6 to 1.9 eV a molecule (47% to 57% of the mean size). Their spread doesn't show this error, and how it's shared among the steps is unknown.", "A random 162 steps were searched again on PET-MAD alone, about three times as hard and from another seed. In rev-vdW-DF2 its top was over 0.1 eV lower (about 14% of a typical barrier) in 24, and that much higher in 11. Only 10 of the lower ones were converged saddles that lead to the products, and those were at most 0.5 eV lower.", "As a test of the program alone, VASP made r²SCAN+rVV10 single points on the same structures for 1099 steps of smaller fragments without spin. Its barriers differed from our DFT code's by a mean 0.004 eV (0.6% of their mean size), and by at most 0.03."], "outcome": "The top is a saddle that was converged on DFT's forces, with a negative curvature along its mode. DFT relaxations from its two sides gave the structures before and after it. Those could stop at 0.05 eV/Å, so either may be a shelf and no true minimum.", "top_above_the_reactants_eV": {"rev-vdW-DF2": 0.51, "r²SCAN+rVV10": 0.49, "optB88-vdW": 0.55, "RPBE": 0.71, "range": "0.22 eV, 39% of their mean size (0.06 eV without RPBE)"}, "reaction_energy_eV": {"rev-vdW-DF2": -0.67, "r²SCAN+rVV10": -0.97, "optB88-vdW": -0.78, "RPBE": -0.56, "range": "0.41 eV, 55% of their mean size (0.30 eV without RPBE)", "signs": "agree"}, "rates": {"about": "By transition-state theory, at kT/h over the highest in free energy of the top and the two sides, with no tunnelling, diffusion or count of equivalent paths. Where two fragments meet, a constant is per site, and is to be multiplied by both coverages. The adsorbate's atoms vibrate harmonically on a rigid slab, with imaginary modes and those under 50 cm⁻¹ raised to that, which understates the entropy of what is loosely bound.", "°C": [200, 300, 400], "forward": {"rev-vdW-DF2_zero_point_change_to_the_top_eV": -0.13, "rev-vdW-DF2_prefactor_over_the_top_at_300_°C_per_s": "3.2e+11", "log10_rate_constant_per_s": {"rev-vdW-DF2": [7.5, 8.2, 8.7], "r²SCAN+rVV10": [7.7, 8.3, 8.8], "optB88-vdW": [7.0, 7.8, 8.3], "RPBE": [5.3, 6.3, 7.1], "range": [2.4, 2.0, 1.7], "range_without_RPBE": [0.7, 0.5, 0.5]}}, "backward": {"rev-vdW-DF2_zero_point_change_to_the_top_eV": 0.02, "rev-vdW-DF2_prefactor_over_the_top_at_300_°C_per_s": "7.5e+12", "log10_rate_constant_per_s": {"rev-vdW-DF2": [0.1, 2.3, 3.9], "r²SCAN+rVV10": [-2.9, -0.2, 1.8], "optB88-vdW": [-1.6, 1.0, 2.7], "RPBE": [-1.0, 1.5, 3.2], "range": [3.0, 2.5, 2.1], "range_without_RPBE": [3.0, 2.5, 2.1]}}}, "in_rev-vdW-DF2": {"apart": {"Ti(NH3)F3*": "Ti to 1 N and 4 Ti; F to 1 Ti (×3)", "Ti(NH2)F3*": "Ti to 1 N and 4 Ti; F to 1 Ti (×3); N to 1 Ti", "H*": "H to 1 Ti"}, "along_the_path": {"before": {"eV_against_the_top_on_the_structures_mesh": -0.49, "parting_N5–H8_Å": 1.04, "bonded": "Ti to 1 N and 4 Ti; F to 1 Ti (×3)"}, "top": {"eV_against_the_top_on_the_structures_mesh": 0.0, "parting_N5–H8_Å": 1.37, "bonded": "Ti to 1 N and 4 Ti; F to 1 Ti (×3); N to 1 Ti; H to 1 Ti"}, "after": {"eV_against_the_top_on_the_structures_mesh": -0.68, "parting_N5–H8_Å": 2.42, "bonded": "Ti to 1 N and 4 Ti; F to 1 Ti (×3); N to 1 Ti; H to 1 N"}}, "at_the_top": {"bonds_to_the_slab_Å": {"Ti1–N(s)": [1.9], "Ti1–Ti(s)": [2.82, 2.93, 2.93, 2.99], "F2–Ti(s)": [2.13], "F3–Ti(s)": [2.19], "F4–Ti(s)": [2.19], "N5–Ti(s)": [2.26], "H8–Ti(s)": [1.93]}, "own_bonds_Å": {"Ti1–F2": 1.96, "Ti1–F3": 1.94, "Ti1–F4": 1.94, "Ti1–N5": 2.27, "N5–H6": 1.03, "N5–H7": 1.03}, "bader_charge_e": -0.44, "bader_charges_e": {"Ti1": 1.9, "F2": -0.74, "F3": -0.74, "F4": -0.74, "N5": -1.21, "H6": 0.36, "H7": 0.36, "H8": 0.38}, "work_function_eV": {"clean": 3.17, "with_it": 3.24}, "d_band_centre_of_the_bonded_atoms_when_clean_eV": 0.79, "largest_move_of_a_slab_atom_Å": 0.14, "wavenumbers_cm-1": "1416i 120 128 140 181 195 212 225 237 258 335 360 412 454 477 512 542 706 783 1294 1473 1570 3330 3422", "structure_Å": "Ti1 0.00 0.00 1.86; F2 0.38 -1.91 2.06; F3 1.88 0.40 2.10; F4 -1.89 -0.35 2.10; N5 -0.44 2.21 2.12; H6 -1.30 2.25 2.69; H7 0.33 2.58 2.69; H8 -0.65 3.27 1.28; Ti(s) -2.14 -0.54 -0.06; Ti(s) 0.44 -2.26 -0.04; Ti(s) -0.39 1.96 -0.12; Ti(s) 2.19 0.32 -0.06; N(s) 0.02 -0.12 -0.03"}}, "run_times": ["a search for a fragment's poses with the learned potential PET-MAD (104 atoms): 821 s on 16 vCPUs (Intel Xeon).", "a search for a step's saddles with the learned potential PET-MAD (104 atoms): 813 s on 16 vCPUs (Intel Xeon).", "rev-vdW-DF2 search for a saddle and its ends in our DFT code, with the learned potential PET-MAD choosing the steps (104 atoms): 1,196 s on 16 vCPUs (AMD EPYC).", "rev-vdW-DF2 relaxation of a slab in our DFT code (96 atoms): 72 s on 16 vCPUs (Intel Xeon).", "rev-vdW-DF2 single point on a slab in our DFT code, with a search for lower electronic states, 3 runs (96 to 104 atoms): 53 to 354 s each on 16 vCPUs (AMD EPYC, Intel Xeon).", "r²SCAN+rVV10 single point on a slab in our DFT code, with a search for lower electronic states, 2 runs (96 to 104 atoms): 141 to 160 s each on 16 vCPUs (AMD EPYC).", "optB88-vdW single point on a slab in our DFT code, with a search for lower electronic states, 2 runs (96 to 104 atoms): 53 to 91 s each on 16 vCPUs (AMD EPYC).", "RPBE single point on a slab in our DFT code, with a search for lower electronic states, 2 runs (96 to 104 atoms): 105 to 125 s each on 16 vCPUs (AMD EPYC, Intel Xeon).", "searches for saddles and their ends with a learned potential, and not DFT (104 atoms): 22 s on one shared H100.", "rev-vdW-DF2 force constants of an adsorbate by finite differences in our DFT code, 2 runs (104 atoms): 566 to 1,241 s each on 16 vCPUs (Intel Xeon)."]}